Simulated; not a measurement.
{"formula": "Li2InNpO6", "space_group": "R3", "property": "electric field gradients and quadrupole couplings", "method": {"name": "r²SCAN", "program": "dft", "known_error": "In our tests on 74 crystals, 83 quadrupole couplings of various elements lay typically 10% from the measured ones, and within 25% four times in five, though small ones can be far off."}, "notes": ["The gradients are for atoms at rest. Vzz is the tensor's principal value of largest size. A coupling is the size of eQVzz/h, for the isotope's tabulated quadrupole moment Q (Stone, IAEA, INDC(NDS)-0833, 2021). A site's number counts its element's sites in the structure's order. The gradients are calculated with harder PAW data than usual, which can change the gradients at elements other than Np by about a tenth.", "Spin–orbit coupling is left out, which can move the gradients at and beside In and Np. In our tests it moved some heavy elements' by next to nothing, and Bi's in Bi₂Se₃ by over half.", "The remaining notes are on the crystal's structure and ground state.", "Where empty 5f levels set the gap, that in r²SCAN can be far narrower than a hybrid functional's, and we haven't tested it against measurement.", "With spin–orbit coupling a gap in r²SCAN is usually too narrow, so it needn't be nearer the real one than the gap without."], "structure": {"cell": {"a": 5.287, "c": 14.378}, "sites": [["Li", "3a", 0, 0, 0], ["Li", "3a", 0, 0, 0.487], ["In", "3a", 0, 0, 0.2109], ["Np", "3a", 0, 0, 0.7066], ["O", "9b", 0.0267, 0.3346, 0.7814], ["O", "9b", 0.0342, 0.6735, 0.2883]], "relaxed_in": "r²SCAN", "starting_structure": "a calculated one from the Alexandria database"}, "values": {"sites": {"Li1": {"Vzz_1e21_V_per_m2": 0.098, "asymmetry": 0.0, "isotope": "7Li", "quadrupole_coupling_size_MHz": 0.095, "highest_NQR_line_MHz": 0.047}, "Li2": {"Vzz_1e21_V_per_m2": 0.142, "asymmetry": 0.0, "isotope": "7Li", "quadrupole_coupling_size_MHz": 0.137, "highest_NQR_line_MHz": 0.069}, "In": {"Vzz_1e21_V_per_m2": -0.157, "asymmetry": 0.0, "isotope": "115In", "quadrupole_coupling_size_MHz": 2.94, "highest_NQR_line_MHz": 0.489}, "Np": {"Vzz_1e21_V_per_m2": -5.68, "asymmetry": 0.0, "Vzz_axis": "along c"}, "O1": {"Vzz_1e21_V_per_m2": 5.1, "asymmetry": 0.25, "isotope": "17O", "quadrupole_coupling_size_MHz": 3.16, "highest_NQR_line_MHz": 0.936}, "O2": {"Vzz_1e21_V_per_m2": 5.32, "asymmetry": 0.29, "isotope": "17O", "quadrupole_coupling_size_MHz": 3.29, "highest_NQR_line_MHz": 0.971}}}, "ground_state": {"method": "r²SCAN", "program": "dft", "energy_above_hull_meV_per_atom": 77, "magnetic_order": "none"}, "run_times": {"this_property": ["r²SCAN single point with electric field gradients (10 atoms, 7×7×7 k-mesh, 800 eV cutoff): 64 s on 4 vCPUs (Intel Xeon)."]}}